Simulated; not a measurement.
{"formula": "HoNiAl4", "space_group": "Cmcm", "property": "optical response and colour of a metal", "method": {"name": "r²SCAN", "program": "our DFT code", "known_error": "In our tests on 21 metals, its reflectance near 633 nm missed the measured one by 4 percentage points in the median, but by 19 to 28 in copper, TiN and AuAl₂, and in an earlier test by 38 in VN."}, "notes": ["The spectrum is that of independent particles, without local fields or spin–orbit coupling. The free electrons' damping isn't calculated, but taken as 0.1 eV. The transitions between bands are smeared by 0.1 eV, and their lifetimes, which would smooth peaks and dips, are left out.", "A reflectance is a flat surface's at normal incidence, and the colour is that of its mirror reflection in daylight. They and ε are means over polarisations. The film is free-standing and has that mean ε, and the sunlight is AM1.5G. The sphere is far smaller than the wavelength, and a value for a range is a mean over photon energy.", "The 4f electrons of Ho are held in the core, so every transition from or to them is missing.", "The lowest plasmon is taken as the first energy at which ε₁ rises through zero with an ε₂ under 2, or under 5 if that zero is sharp. The strongest peak of energy loss can lie far higher. Over 8 eV ε₁ often grazes zero, so the plasmon can be many eV wide, and another zero could have counted. Its energy hasn't been tested against measurement.", "The remaining notes are on the crystal's structure and ground state.", "Ho is calculated as trivalent, with its 4f electrons held in the core, so their moment and levels are left out. Its PAW file is pslibrary's, regenerated with an added f projector that was set by agreement with VASP."], "values": {"unscreened_plasma_energy_of_free_electrons_eV": 4.4, "least_unscreened_plasma_energy_over_polarisations_eV": 2.91, "polarisation_of_plasmon_and_onset": "along a", "lowest_plasmon_eV": 15.9, "interband_onset_eV": null, "reflectance_percent": {"450 nm": 58, "550 nm": 57, "633 nm": 56, "650 nm": 57}, "permittivity_at_633_nm": {"ε1": 0.83, "ε2": 24}, "interband_ε2": {"0.5 eV": 55, "0.75 eV": 44, "1 eV": 33, "1.25 eV": 32, "1.5 eV": 31, "2 eV": 24, "3 eV": 18, "5 eV": 8.1}, "colour_CIELAB": {"L*": 80, "a*": -1, "b*": -1, "C*": 1}, "sunlight_absorbed_by_an_opaque_piece_percent": 39, "daylight_through_a_10_nm_film_percent": 18, "width_of_hyperbolic_range_eV": 0.0, "absorption_of_a_small_sphere_in_water_um2_per_um3": {"400 to 700 nm": 12, "700 to 1350 nm": 4.6}, "mean_interband_ε2_from_800_to_2500_nm": 37}, "structure": {"cell": {"a": 4.029, "b": 15.281, "c": 6.572}, "sites": [["Ho", "4c", 0, 0.3815, 0.25], ["Ni", "4c", 0, 0.7267, 0.25], ["Al", "4a", 0, 0, 0], ["Al", "4c", 0, 0.5766, 0.25], ["Al", "8f", 0, 0.1891, 0.0532]], "relaxed_in": "r²SCAN", "starting_structure": "a calculated one from the Materials Project"}, "ground_state": {"method": "r²SCAN", "program": "our DFT code", "energy_above_hull_meV_per_atom": 0, "magnetic_order_without_4f_moments": "none"}, "notes_on_the_results": {"notes": ["The free electrons' plasma energy is 4.40 eV (5.3 along a, 2.9 along b and 4.7 along c). The plasmon is given for light polarised along a, where the crystal conducts best. That polarisation's ε₁ first rises through zero at 1.74 eV, but with an ε₂ of 22 that is too damped to count as a plasmon. The lowest zero that is sharp, or has little loss, is the plasmon at 15.90 eV.", "For light polarised along a, the ε₂ of the transitions between bands is already over 1 at 0.3 eV, the lowest energy that is looked at, so no onset is given. A clear window, in which it stays under 1 just above the plasmon, is looked for only where the plasmon lies under 5 eV.", "At 633 nm, by axis, ε is −0.25 + 22i along a, 4.6 + 26i along b and −1.9 + 25i along c. Depending on the polarisation, it reflects 55% along a, 55% along b and 59% along c, a contrast of 4 points.", "The absorption of a small sphere of it in water has no strong, clear peak between 0.5 and 5 eV, but rises to 64 μm² per μm³ by 5 eV. The sphere's plasmon needs ε₁ near −3.5 and a small ε₂.", "From 0.38 eV to 2.36 eV, ε₁ is negative for one polarisation and positive for another. But to count as hyperbolic it has to be larger in size than ε₂ in both, and no such range is 0.05 eV wide. Within that stretch it comes nearest at 0.64 eV, where ε is −54 + 52i along a, 17 + 58i along b and −35 + 57i along c."]}, "run_times": {"this_property": ["Our DFT code, r²SCAN single point with independent-particle optics (12 atoms, 360 k-points, 81 empty bands): 19 min on 4 vCPUs (AMD EPYC)."]}}